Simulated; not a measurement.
{"formula": "CaCdSnO4", "space_group": "Imma", "property": "electric field gradients and quadrupole couplings", "method": {"name": "r²SCAN", "program": "dft", "known_error": "In our tests on 74 crystals, 83 quadrupole couplings of various elements lay typically 10% from the measured ones, and within 25% four times in five, though small ones can be far off."}, "notes": ["The gradients are for atoms at rest. Vzz is the tensor's principal value of largest size. A coupling is the size of eQVzz/h, for the isotope's tabulated quadrupole moment Q (Stone, IAEA, INDC(NDS)-0833, 2021). A site's number counts its element's sites in the structure's order.", "Spin–orbit coupling is left out, which can move the gradients at and beside Sn. In our tests it moved some heavy elements' by next to nothing, and Bi's in Bi₂Se₃ by over half.", "The remaining notes are on the crystal's structure and ground state.", "The gap of an oxide of Zn, Cd, In or tetravalent Sn in r²SCAN is often half the real one."], "caution": "Some of these results are doubtful; see the notes after them.", "structure": {"cell": {"a": 6.405, "b": 6.526, "c": 9.634}, "sites": [["Ca", "4e", 0, 0.25, 0.6128], ["Cd", "4a", 0, 0, 0], ["Sn", "4c", 0.25, 0.25, 0.25], ["O", "8h", 0, 0.0353, 0.2478], ["O", "8i", 0.2418, 0.25, 0.0382]], "relaxed_in": "r²SCAN", "starting_structure": "a calculated one from the Alexandria database"}, "values": {"sites": {"Ca": {"Vzz_1e21_V_per_m2": -2.27, "asymmetry": 0.66, "isotope": "43Ca", "quadrupole_coupling_size_MHz": 2.24, "highest_NQR_line_MHz": 0.458}, "Cd": {"Vzz_1e21_V_per_m2": 11.3, "asymmetry": 0.41}, "Sn": {"Vzz_1e21_V_per_m2": -10.5, "asymmetry": 0.8}, "O1": {"Vzz_1e21_V_per_m2": -5.02, "asymmetry": 0.89, "Vzz_axis": "at 81° to its shortest bond (to Sn)", "isotope": "17O", "quadrupole_coupling_size_MHz": 3.11, "highest_NQR_line_MHz": 0.837}, "O2": {"Vzz_1e21_V_per_m2": 5.36, "asymmetry": 0.49, "Vzz_axis": "towards a neighbouring Sn", "isotope": "17O", "quadrupole_coupling_size_MHz": 3.32, "highest_NQR_line_MHz": 0.954}}}, "ground_state": {"method": "r²SCAN", "program": "dft", "energy_above_hull_meV_per_atom": 54, "magnetic_order": "none"}, "notes_on_the_results": {"notes": ["By Löwdin's projections, O1's p orbital along the axis of Vzz holds 1.80 electrons, and the two across it 1.66 each on average; O2's p orbital along the axis of Vzz holds 1.63 electrons, and the two across it 1.77 each on average. These counts move charge from anions to cations, so they compare only between sites with like neighbours, and to about 0.03 electron. In our tests an imbalance of under 0.2 electron followed the gradient poorly.", "Where the asymmetry is near 1, Vzz's sign and axis say little."]}, "run_times": {"this_property": ["r²SCAN single point with electric field gradients (14 atoms, 200 k-points): 17 s on 4 vCPUs (Intel Xeon).", "r²SCAN single point (14 atoms, 200 k-points): 26 s on 4 vCPUs (Intel Xeon).", "Together these used 2.9 vCPU-minutes."]}}